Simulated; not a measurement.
{"material": "amorphous La₀.₇Si₀.₃O₁.₆₅ on monolayer MoS₂", "family": "amorphous insulators on monolayer channels", "design": {"channel": "MoS2", "host": "La", "guest": "Si", "share": 0.3, "nitrogen": 0}, "what": "one periodic stack of amorphous La₀.₇Si₀.₃O₁.₆₅ and monolayer MoS₂, with two interfaces", "formula": "La28Mo12H8O70S24Si12", "method": "A stack is periodic, with one perfect trigonal prismatic sheet of 12 formula units between the two faces of a film of the insulator. The film was melted and quenched alone by the learned potential PET-MAD, with every mass set to 25 u, and four hydrogens on each face, which extra anions balance (two H₂O in an oxide). Restraints kept it within 21 Å, the anions apart, and each hydrogen on an anion near its face. That potential, with D3's dispersion, laid the sheet on the film and set the stack's height. Then r²SCAN+rVV10 relaxed its atoms for up to about eight steps at Γ, and r²SCAN at one other k-point lined up the sheet and the film's middle by the potentials at their atoms. The insulator's edges are medians over 6 cells of the glass alone, which PET-MAD quenched and r²SCAN relaxed. They are from PBE0 with 1/ε∞ of exact exchange, in one snapshot of PET-MAD's zero-point and 300 K vibrations. The sheet is cut from the 2H crystal, as r²SCAN+rVV10 relaxes that. Its edges are the free sheet's in HSE06, each moved as spin–orbit coupling moves r²SCAN's. The code is our DFT code, but for the crystal, the spin–orbit shifts and the glass's ε∞, which are VASP's.", "check_against_measurements": {"summary": "This method failed its check, against 20 barriers for holes by photoemission on MoS₂ and WS₂ of one or more layers. A change of insulator was 1.31 eV off (root mean square), where 0.5 was allowed and predicting no change gives 1.28. The values were 1.0 eV off, and the worst, one each of TiO₂ and ZnO, 2.5 eV. Three changes of channel on silica were 0.95 eV off, against 0.57. Six conduction edges by internal photoemission were from 0.4 eV too low to 1.4 eV too high. These figures are from before hydrogen was tethered to the anions in the melt. The channel's gap, which the barrier for electrons subtracts, is unchecked, as are the density, the permittivity and the bonds.", "properties": {}}, "caveats": ["The barriers rest on the dipoles of the film's faces, which the potential and the assumed amount of hydrogen set, and the standard errors leave that out. The potential feels no long-range field, and nothing keeps a film unpolarised. So a stack's barriers are for the film's middle, between faces whose own can differ by 2 eV. An insulator that is grown on a sheet may meet it quite differently, and its screening of the sheet's gap isn't included.", "A stack has a gap if r²SCAN gives it over 0.3 eV at its one k-point. The others are averaged in, and the mean is unsound if they are the majority.", "By our own rule, a cell is partly crystallised if its cations' strongest Bragg peak is over half a perfect crystal's. Glassy ones have 0.15 to 0.4 of it, and some lie between.", "The hybrid's gaps of these glasses can miss those of real films by about 2 eV either way. Silica's is 9.9 eV against a measured 8.9 (Afanas'ev and Stesmans, 2000).", "The quick quench leaves defects in some films, such as molecules of water, or silicon with under four anions."], "this_stack": {"electron_barrier_ev": 3.125, "hole_barrier_ev": 0.826, "r2scan_gap_at_one_k_point_ev": 1.454}, "mean_of_all_stacks": {"electron_barrier_ev": 3.73, "hole_barrier_ev": 0.213, "percent_with_a_gap": 93.75}, "partly_crystallised": false, "strongest_bragg_peak_of_the_cations": 0.223, "closest_pair_across_without_hydrogen": {"atoms": "S–O", "angstrom": 2.78}, "hydrogens_on_no_anion": 0, "oxygens_with_two_or_more_hydrogens": 0, "silicons_with_under_four_anions": 0, "quench_ps": 14.7, "structure_from_learned_potential": {"lattice_angstrom": [[11.0, 0.0, 0.0], [-5.5, 9.526, 0.0], [0.0, 0.0, 23.849]], "sites_fractional": [["Mo", 0.1828, 0.6608, 0.074], ["S", 0.8514, 0.3271, 0.0111], ["S", 0.8496, 0.3279, 0.1418], ["Mo", 0.3492, 0.9945, 0.0749], ["S", 0.0151, 0.6601, 0.0096], ["S", 0.0182, 0.6606, 0.1397], ["Mo", 0.1816, 0.1603, 0.0761], ["S", 0.8486, 0.8284, 0.0116], ["S", 0.8503, 0.827, 0.1418], ["Mo", 0.3508, 0.4961, 0.0758], ["S", 0.0151, 0.1602, 0.0115], ["S", 0.0172, 0.1623, 0.1421], ["Mo", 0.5176, 0.8279, 0.0755], ["S", 0.1825, 0.4924, 0.0108], ["S", 0.1843, 0.4967, 0.1404], ["Mo", 0.5168, 0.327, 0.076], ["S", 0.1819, 0.9944, 0.0103], ["S", 0.1819, 0.9927, 0.1406], ["Mo", 0.6829, 0.6616, 0.0764], ["S", 0.3499, 0.3278, 0.0111], ["S", 0.3496, 0.3289, 0.1407], ["Mo", 0.8503, 0.9946, 0.0773], ["S", 0.5171, 0.6623, 0.0107], ["S", 0.5161, 0.6617, 0.1414], ["Mo", 0.6837, 0.1608, 0.076], ["S", 0.3513, 0.8284, 0.0094], ["S", 0.3487, 0.8273, 0.1379], ["Mo", 0.8509, 0.4935, 0.0758], ["S", 0.5163, 0.1608, 0.011], ["S", 0.5163, 0.1602, 0.1404], ["Mo", 0.0159, 0.8269, 0.0755], ["S", 0.6839, 0.4947, 0.0115], ["S", 0.6841, 0.4945, 0.1411], ["Mo", 0.016, 0.3271, 0.0767], ["S", 0.686, 0.9947, 0.0115], ["S", 0.6824, 0.9943, 0.1419], ["O", 0.1388, 0.2271, 0.6759], ["O", 0.5765, 0.5764, 0.8975], ["O", 0.0199, 0.3585, 0.2701], ["La", 0.6211, 0.8203, 0.8656], ["O", 0.0858, 0.4091, 0.7299], ["La", 0.1945, 0.2784, 0.2855], ["O", 0.598, 0.7091, 0.3055], ["La", 0.8439, 0.6864, 0.626], ["O", 0.7029, 0.9965, 0.5836], ["O", 0.1622, 0.6785, 0.3701], ["La", 0.5814, 0.8952, 0.4962], ["O", 0.9891, 0.5873, 0.8041], ["O", 0.225, 0.1365, 0.3508], ["O", 0.2028, 0.3939, 0.5711], ["O", 0.0242, 0.17, 0.7772], ["O", 0.4434, 0.643, 0.8178], ["O", 0.2356, 0.8341, 0.4597], ["La", 0.3546, 0.4119, 0.873], ["O", 0.6273, 0.083, 0.4202], ["La", 0.4889, 0.2273, 0.3348], ["O", 0.8579, 0.1947, 0.6624], ["Si", 0.265, 0.8085, 0.6122], ["O", 0.6393, 0.1803, 0.8144], ["O", 0.8209, 0.6812, 0.5199], ["O", 0.4708, 0.5503, 0.3951], ["La", 0.4107, 0.6011, 0.608], ["O", 0.7757, 0.607, 0.7666], ["O", 0.3974, 0.8823, 0.5701], ["La", 0.1344, 0.5929, 0.2693], ["O", 0.1907, 0.1528, 0.5573], ["Si", 0.2959, 0.8158, 0.4001], ["Si", 0.6215, 0.2007, 0.4579], ["La", 0.8213, 0.1973, 0.7619], ["O", 0.9065, 0.9075, 0.5791], ["O", 0.6444, 0.6815, 0.6539], ["O", 0.3727, 0.8718, 0.7795], ["O", 0.3104, 0.5386, 0.3141], ["Si", 0.1407, 0.2927, 0.7367], ["O", 0.5009, 0.6619, 0.5228], ["O", 0.1668, 0.4734, 0.8727], ["O", 0.2106, 0.6436, 0.6191], ["O", 0.0205, 0.0314, 0.2723], ["Si", 0.4992, 0.3472, 0.6207], ["La", 0.9781, 0.6779, 0.4394], ["La", 0.7253, 0.9104, 0.6769], ["O", 0.5233, 0.2631, 0.4373], ["O", 0.9334, 0.8952, 0.6924], ["O", 0.5823, 0.0276, 0.704], ["Si", 0.4338, 0.8847, 0.717], ["La", 0.5676, 0.9177, 0.3285], ["O", 0.0392, 0.9145, 0.4831], ["O", 0.753, 0.4187, 0.3068], ["La", 0.5814, 0.5133, 0.4676], ["Si", 0.4674, 0.5618, 0.3264], ["O", 0.4392, 0.4078, 0.6677], ["La", 0.5338, 0.544, 0.7459], ["O", 0.5597, 0.1274, 0.5184], ["O", 0.5118, 0.3714, 0.8159], ["O", 0.6791, 0.2957, 0.9111], ["Si", 0.6722, 0.1629, 0.8803], ["O", 0.7837, 0.3345, 0.4615], ["O", 0.3144, 0.8856, 0.6745], ["O", 0.8185, 0.3976, 0.727], ["O", 0.4257, 0.1766, 0.6229], ["Si", 0.8876, 0.8525, 0.5143], ["Si", 0.2756, 0.3169, 0.5392], ["La", 0.7241, 0.509, 0.8685], ["O", 0.4434, 0.386, 0.5615], ["La", 0.2233, 0.6124, 0.7911], ["La", 0.9605, 0.1502, 0.5786], ["O", 0.3391, 0.1476, 0.2524], ["O", 0.0453, 0.5013, 0.4747], ["O", 0.8461, 0.8032, 0.8717], ["O", 0.2861, 0.3886, 0.7706], ["La", 0.1653, 0.9251, 0.2965], ["Si", 0.8906, 0.5596, 0.7495], ["O", 0.4536, 0.7515, 0.6994], ["O", 0.2616, 0.1506, 0.8789], ["O", 0.5667, 0.0013, 0.8959], ["O", 0.7962, 0.8983, 0.4763], ["La", 0.6387, 0.1583, 0.613], ["O", 0.1504, 0.8525, 0.592], ["Si", 0.9218, 0.3506, 0.4961], ["O", 0.3555, 0.9564, 0.3629], ["O", 0.2088, 0.0373, 0.7558], ["La", 0.2339, 0.4908, 0.4209], ["O", 0.4703, 0.4267, 0.3006], ["La", 0.795, 0.6574, 0.3114], ["O", 0.8824, 0.3375, 0.5631], ["La", 0.9712, 0.9337, 0.7881], ["O", 0.7559, 0.5723, 0.4023], ["O", 0.9831, 0.8309, 0.3666], ["O", 0.6676, 0.4153, 0.6168], ["O", 0.833, 0.1777, 0.8737], ["O", 0.9811, 0.6427, 0.6931], ["O", 0.3445, 0.8273, 0.2652], ["La", 0.3988, 0.1142, 0.8112], ["La", 0.2911, 0.0198, 0.5154], ["La", 0.997, 0.0482, 0.3982], ["O", 0.0004, 0.6983, 0.2662], ["O", 0.0849, 0.2927, 0.373], ["O", 0.6281, 0.1343, 0.3009], ["La", 0.8531, 0.2576, 0.3412], ["O", 0.8084, 0.0334, 0.3498], ["La", 0.9957, 0.4497, 0.6484], ["O", 0.3, 0.346, 0.4736], ["O", 0.7438, 0.9187, 0.7802], ["O", 0.4181, 0.7771, 0.4122], ["La", 0.1804, 0.039, 0.6629], ["O", 0.9518, 0.2229, 0.4852], ["H", 0.3792, 0.8555, 0.2276], ["H", 0.9384, 0.0058, 0.2502], ["H", 0.3887, 0.1573, 0.2179], ["H", 0.7507, 0.3883, 0.2686], ["H", 0.8791, 0.8241, 0.91], ["H", 0.136, 0.4975, 0.9066], ["H", 0.9119, 0.2491, 0.8941], ["H", 0.2315, 0.1048, 0.9149]]}, "structure_after_r2scan": {"lattice_angstrom": [[11.0, 0.0, 0.0], [-5.5, 9.526, 0.0], [0.0, 0.0, 23.849]], "sites_fractional": [["Mo", 0.2495, 0.674, 0.0762], ["S", 0.9144, 0.3394, 0.0112], ["S", 0.9144, 0.3408, 0.1425], ["Mo", 0.4151, 0.007, 0.0766], ["S", 0.0817, 0.6731, 0.0107], ["S", 0.0823, 0.6722, 0.1417], ["Mo", 0.2483, 0.174, 0.0771], ["S", 0.9145, 0.8415, 0.0124], ["S", 0.9161, 0.8399, 0.1436], ["Mo", 0.4166, 0.5087, 0.0772], ["S", 0.0809, 0.1735, 0.012], ["S", 0.084, 0.1765, 0.1434], ["Mo", 0.5844, 0.8421, 0.0778], ["S", 0.2496, 0.5066, 0.0113], ["S", 0.2486, 0.508, 0.1428], ["Mo", 0.5814, 0.34, 0.0768], ["S", 0.2475, 0.0067, 0.0111], ["S", 0.2463, 0.0042, 0.1415], ["Mo", 0.7486, 0.6746, 0.078], ["S", 0.4146, 0.3408, 0.0113], ["S", 0.4156, 0.3414, 0.1423], ["Mo", 0.9164, 0.0079, 0.0788], ["S", 0.5839, 0.677, 0.0128], ["S", 0.5822, 0.6743, 0.1437], ["Mo", 0.7481, 0.1737, 0.0773], ["S", 0.4175, 0.8409, 0.0109], ["S", 0.4167, 0.8409, 0.1409], ["Mo", 0.9146, 0.5062, 0.0764], ["S", 0.5809, 0.1728, 0.0124], ["S", 0.5808, 0.1735, 0.1429], ["Mo", 0.0808, 0.8388, 0.0767], ["S", 0.7478, 0.5086, 0.0117], ["S", 0.7484, 0.506, 0.1428], ["Mo", 0.0814, 0.3408, 0.0773], ["S", 0.7517, 0.0078, 0.0125], ["S", 0.7497, 0.0087, 0.1441], ["O", 0.1192, 0.2318, 0.6713], ["O", 0.5506, 0.5744, 0.9038], ["O", 0.0081, 0.3498, 0.2648], ["La", 0.6023, 0.8182, 0.8656], ["O", 0.0626, 0.4089, 0.7284], ["La", 0.177, 0.2692, 0.2881], ["O", 0.5763, 0.697, 0.3054], ["La", 0.8053, 0.6764, 0.6264], ["O", 0.6889, 0.9861, 0.583], ["O", 0.1447, 0.6783, 0.3721], ["La", 0.5637, 0.8841, 0.4935], ["O", 0.9679, 0.6032, 0.8044], ["O", 0.2019, 0.1264, 0.3563], ["O", 0.1785, 0.4001, 0.5651], ["O", 0.9913, 0.1601, 0.7706], ["O", 0.4122, 0.6354, 0.8221], ["O", 0.2322, 0.8419, 0.4605], ["La", 0.3308, 0.4122, 0.8735], ["O", 0.6191, 0.0937, 0.4081], ["La", 0.4704, 0.2117, 0.3356], ["O", 0.8255, 0.1891, 0.6627], ["Si", 0.2501, 0.8092, 0.6077], ["O", 0.601, 0.1544, 0.8212], ["O", 0.8106, 0.6809, 0.5213], ["O", 0.4563, 0.5394, 0.3969], ["La", 0.3772, 0.6135, 0.6015], ["O", 0.7495, 0.6132, 0.7659], ["O", 0.3982, 0.8471, 0.578], ["La", 0.1177, 0.5858, 0.2735], ["O", 0.1694, 0.155, 0.5606], ["Si", 0.2831, 0.8148, 0.4004], ["Si", 0.606, 0.1919, 0.4547], ["La", 0.7877, 0.1886, 0.7611], ["O", 0.9023, 0.9076, 0.5799], ["O", 0.5993, 0.662, 0.6525], ["O", 0.3357, 0.8651, 0.7785], ["O", 0.2911, 0.5302, 0.3181], ["Si", 0.1129, 0.2881, 0.7335], ["O", 0.4765, 0.6513, 0.5165], ["O", 0.1306, 0.4645, 0.8753], ["O", 0.1666, 0.6401, 0.6156], ["O", 0.0026, 0.0238, 0.2646], ["Si", 0.4818, 0.332, 0.6241], ["La", 0.9686, 0.6774, 0.4421], ["La", 0.6896, 0.8985, 0.6779], ["O", 0.4987, 0.2493, 0.44], ["O", 0.8968, 0.8863, 0.6898], ["O", 0.5495, 0.0205, 0.7047], ["Si", 0.399, 0.8773, 0.7166], ["La", 0.5459, 0.9058, 0.3239], ["O", 0.0267, 0.9179, 0.4811], ["O", 0.7279, 0.4019, 0.3094], ["La", 0.5682, 0.5069, 0.4712], ["Si", 0.4476, 0.5504, 0.3286], ["O", 0.4357, 0.3478, 0.6865], ["La", 0.5023, 0.5402, 0.7437], ["O", 0.5398, 0.0992, 0.5116], ["O", 0.4994, 0.3873, 0.8176], ["O", 0.6858, 0.3123, 0.9115], ["Si", 0.673, 0.1729, 0.8833], ["O", 0.7634, 0.3282, 0.4632], ["O", 0.2868, 0.8833, 0.6712], ["O", 0.7914, 0.3971, 0.7346], ["O", 0.4052, 0.1642, 0.6087], ["Si", 0.8782, 0.8526, 0.5154], ["Si", 0.2588, 0.3198, 0.5442], ["La", 0.7062, 0.5173, 0.8688], ["O", 0.4169, 0.3974, 0.5764], ["La", 0.1951, 0.6105, 0.7917], ["La", 0.9395, 0.1475, 0.5806], ["O", 0.3152, 0.1386, 0.2544], ["O", 0.0274, 0.4943, 0.474], ["O", 0.8254, 0.8018, 0.873], ["O", 0.2568, 0.3769, 0.7702], ["La", 0.1356, 0.9139, 0.2986], ["Si", 0.8641, 0.5634, 0.7506], ["O", 0.4152, 0.74, 0.7017], ["O", 0.2599, 0.1543, 0.8724], ["O", 0.6029, 0.0177, 0.9103], ["O", 0.7818, 0.8942, 0.478], ["La", 0.6132, 0.1407, 0.608], ["O", 0.1648, 0.8774, 0.5796], ["Si", 0.9035, 0.3436, 0.4957], ["O", 0.3392, 0.9512, 0.3601], ["O", 0.178, 0.0322, 0.7488], ["La", 0.2181, 0.4793, 0.4255], ["O", 0.4492, 0.4154, 0.3014], ["La", 0.7713, 0.6437, 0.3161], ["O", 0.8626, 0.3289, 0.5626], ["La", 0.9468, 0.9247, 0.7836], ["O", 0.7433, 0.5646, 0.407], ["O", 0.9574, 0.825, 0.367], ["O", 0.6502, 0.4054, 0.6138], ["O", 0.8386, 0.2113, 0.8661], ["O", 0.947, 0.6389, 0.6918], ["O", 0.3107, 0.8153, 0.2577], ["La", 0.3881, 0.145, 0.7929], ["La", 0.2791, 0.0495, 0.5029], ["La", 0.9733, 0.0448, 0.4021], ["O", 0.9738, 0.6821, 0.268], ["O", 0.0619, 0.2883, 0.3736], ["O", 0.6038, 0.1177, 0.2905], ["La", 0.8308, 0.2432, 0.3335], ["O", 0.7918, 0.0197, 0.3415], ["La", 0.9595, 0.4455, 0.649], ["O", 0.2956, 0.3332, 0.4784], ["O", 0.7142, 0.9078, 0.7803], ["O", 0.4051, 0.7745, 0.4095], ["La", 0.1542, 0.0326, 0.6544], ["O", 0.9328, 0.2148, 0.4846], ["H", 0.3611, 0.8869, 0.2298], ["H", 0.9102, 0.0034, 0.277], ["H", 0.3688, 0.1533, 0.2207], ["H", 0.7211, 0.3753, 0.2703], ["H", 0.87, 0.8316, 0.9092], ["H", 0.1104, 0.4979, 0.9095], ["H", 0.9241, 0.2975, 0.8764], ["H", 0.2402, 0.1014, 0.9067]]}, "definitions": "The barrier for holes is the channel's valence edge less the insulator's, and that for electrons is the insulator's conduction edge less the channel's. By our own rule, the glass's valence edge passes over one filled level for every 20 anions, which in oxides usually puts it 0.2 to 0.7 eV under the highest, and with nitrogen can put it further. Its conduction edge passes over up to as many empty levels that are spread over fewer than ten atoms.", "run_times": ["r²SCAN and HSE06 on the channel in our DFT code, 2 runs (3 to 12 atoms): 8 to 30 s each on 16 vCPUs (AMD EPYC, Intel Xeon).", "melt, quench and vibrations of the glass with PET-MAD, 6 runs (98 atoms): 1,743 to 2,119 s each on 4 vCPUs (AMD EPYC).", "r²SCAN relaxation of the glass in our DFT code, 6 runs (98 atoms): 202 to 848 s each on 16 vCPUs (AMD EPYC, Intel Xeon).", "levels of the glass in our DFT code, once with HSE06 and twice with dielectric-dependent PBE0, 6 runs (98 atoms): 207 to 514 s each on 16 vCPUs (AMD EPYC).", "melt and quench of the film with PET-MAD, 16 runs (118 atoms): 1,985 to 2,770 s each on 4 vCPUs (AMD EPYC).", "relaxation of the sheet on the film with PET-MAD and D3, 16 runs (154 atoms): 447 to 1,553 s each on 4 vCPUs (AMD EPYC).", "r²SCAN+rVV10 relaxation of the stack in our DFT code, 16 runs (154 atoms): 77 to 162 s each on 16 vCPUs (AMD EPYC, Intel Xeon)."]}